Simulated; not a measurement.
{"step": "Mo(N(CH3)2)4* → Mo(CH3NCH2)(N(CH3)2)3* + H*", "face": "tetragonal MoSi₂(110)", "about": "Part of a network of reactions for the thermal atomic layer deposition of MoSi2 on itself. The slab was cut from the crystal at rev-vdW-DF2's lattice (a = 3.215, c = 7.867 Å), and is 6.8 Å thick, with its lowest 50% of atoms held and Mo and Si outermost. In rev-vdW-DF2 its surface energy is 8% above that of the lowest face that was tried, (112), at chemical potentials midway between those of the film's equilibria with its two neighbouring solids. In rev-vdW-DF2's tests of this slab with Cl, CO and an adatom, a finer k-mesh than the energies' moved an energy of adsorption by up to 0.005 eV (0.2%), a wider cell (where the site was the same) by 0.007 eV (0.3%), and more held layers by 0.04 eV (2.1%), where the percentages are of those energies' mean size. The film is taken to be this form of the crystal, though it may grow in another, or be amorphous.", "method": "Plane-wave PAW DFT in our DFT code. rev-vdW-DF2 made the structures and vibrations, from starts that learned potentials proposed, and r²SCAN+rVV10, optB88-vdW and RPBE are single points on those structures. optB88-vdW is close kin to rev-vdW-DF2, so their agreement shows little, and RPBE has no dispersion, so it binds large fragments too weakly. A star marks what is adsorbed. Each fragment is alone in its cell on a clean face, where a film that grows is crowded and rough. Energies are electronic, with no zero-point energy unless they say so. The slab is Mo36Si72, with its lowest 54 atoms held, in a cell of 1.61 nm² by 25 Å, with a dipole correction. Its k-mesh is 2×2 shifted for structures and 3×3 shifted for energies, which are extrapolated from a Gaussian smearing of 0.2 eV. Each energy had a search for lower electronic states. rev-vdW-DF2's also tested for a magnet, and the other methods have spin only where it found one. Wavenumbers are with the slab held still, so by the reduced mass the stretch of a bond to one of its atoms is too low, by up to about half where that atom is much the lighter. Reactants and products are each at their lowest found, and apart, from runs that aren't among those timed here. For a metal complex that any cycle doses, a whole silane, H2, O2, O3 and N2O, that is only among the forms in which it lands from the gas. Free molecules and solids were relaxed in rev-vdW-DF2 too, in cells and meshes of their own, and each method has one cutoff for them and the slab. Atoms count as bonded within 1.22 times the sum of their covalent radii plus 0.1 Å, and hollows of different stacking aren't told apart.", "search": "The learned potential PET-MAD began 18 scans and 40 guesses with the bonds half made, and refined the lowest, which it also tried at 24 other places. Another learned potential climbed from 32 copies of the lowest tops. DFT tried 2 of the lowest paths, and a lower one may exist. Moves between sites and conformers are taken to be faster than the step. One calculator jumped between all these structures, which is the likely cause of any warning on its trajectory's energy.", "known_errors": ["Against 15 barriers of small molecules on Ru, Rh, Ir and NiAl, derived from measurements (three are those of functionals that match molecular beams, one of them RPBE), the mean absolute error was 0.41 eV (46% of the mean size) in rev-vdW-DF2, 0.50 (55%) in r²SCAN+rVV10, 0.35 (39%) in optB88-vdW and 0.16 (18%) in RPBE. On average rev-vdW-DF2 put the 7 from the gas 0.56 eV (77%) too low, the 5 splittings on the surface 0.29 eV (31%) too low and the 3 recombinations 0.28 eV (22%) too high. In rev-vdW-DF2, 29 differences between them of over 0.2 eV (0.87 on average) were 58% off, and 86% had the right sign. So rev-vdW-DF2 missed our pass mark (0.2 eV and 25%, with differences under 50% off and 85% right in sign). RPBE met it. Trends between faces are barely tested. No measured case had a halogen, a precursor or a large ligand, or was on Mo or a silicide.", "In all 26 whole reactions that were checked against tabulated enthalpies (of metal halides, carbonyls and RuO₄), all four methods put the way from the gaseous precursor to the film too far uphill, by a mean 1.6 to 1.9 eV a molecule (47% to 57% of the mean size). Their spread doesn't show this error, and how it's shared among the steps is unknown.", "A random 162 steps were searched again on PET-MAD alone, about three times as hard and from another seed. In rev-vdW-DF2 its top was over 0.1 eV lower (about 14% of a typical barrier) in 24, and that much higher in 11. Only 10 of the lower ones were converged saddles that lead to the products, and those were at most 0.5 eV lower.", "As a test of the program alone, VASP made r²SCAN+rVV10 single points on the same structures for 1099 steps of smaller fragments without spin. Its barriers differed from our DFT code's by a mean 0.004 eV (0.6% of their mean size), and by at most 0.03."], "outcome": "The top is a saddle that was converged on DFT's forces, with a negative curvature along its mode. DFT relaxations from its two sides gave the structures before and after it. Those could stop at 0.05 eV/Å, so either may be a shelf and no true minimum.", "top_above_the_reactants_eV": {"rev-vdW-DF2": 0.6, "r²SCAN+rVV10": 0.7, "optB88-vdW": 0.67, "RPBE": 0.69, "range": "0.10 eV, 15% of their mean size (0.10 eV without RPBE)"}, "top_above_the_free_molecule_eV": {"rev-vdW-DF2": -3.55, "r²SCAN+rVV10": -3.66, "optB88-vdW": -3.41, "RPBE": 0.08, "range": "3.74 eV, 140% of their mean size (0.25 eV without RPBE)", "signs": "differ, but only by RPBE's"}, "reaction_energy_eV": {"rev-vdW-DF2": -0.03, "r²SCAN+rVV10": 0.1, "optB88-vdW": -0.02, "RPBE": 0.09, "range": "0.13 eV, of values near zero (0.13 eV without RPBE)", "signs": "too near zero to tell"}, "rates": {"about": "By transition-state theory, at kT/h over the highest in free energy of the top and the two sides, with no tunnelling, diffusion or count of equivalent paths. Where two fragments meet, a constant is per site, and is to be multiplied by both coverages. The adsorbate's atoms vibrate harmonically on a rigid slab, with imaginary modes and those under 50 cm⁻¹ raised to that, which understates the entropy of what is loosely bound.", "°C": [200, 300, 400], "forward": {"rev-vdW-DF2_zero_point_change_to_the_top_eV": -0.16, "rev-vdW-DF2_prefactor_over_the_top_at_300_°C_per_s": "5.1e+12", "log10_rate_constant_per_s": {"rev-vdW-DF2": [8.0, 8.8, 9.5], "r²SCAN+rVV10": [6.9, 8.0, 8.7], "optB88-vdW": [7.1, 8.2, 8.9], "RPBE": [6.9, 8.0, 8.8], "range": [1.1, 0.8, 0.8], "range_without_RPBE": [1.1, 0.8, 0.8]}}, "backward": {"rev-vdW-DF2_zero_point_change_to_the_top_eV": 0.02, "rev-vdW-DF2_prefactor_over_the_top_at_300_°C_per_s": "3.7e+12", "log10_rate_constant_per_s": {"rev-vdW-DF2": [5.7, 6.9, 7.8], "r²SCAN+rVV10": [6.1, 7.2, 8.0], "optB88-vdW": [5.0, 6.3, 7.3], "RPBE": [6.0, 7.2, 8.0], "range": [1.1, 0.9, 0.7], "range_without_RPBE": [1.1, 0.9, 0.7]}}, "from_the_gas": {"about": "Of an ideal gas that is trapped at every collision, and then either leaves or takes this step, on 15 sites a nm².", "collisions_per_site_and_s_at_10_Pa": [4900.0, 4400.0, 4100.0], "log10_chance_per_collision": {"rev-vdW-DF2": [0.0, 0.0, 0.0], "r²SCAN+rVV10": [0.0, 0.0, 0.0], "optB88-vdW": [0.0, 0.0, 0.0], "RPBE": [-11.3, -11.2, -11.1], "range": [11.3, 11.2, 11.1], "range_without_RPBE": [0.0, 0.0, 0.0]}}}, "in_rev-vdW-DF2": {"apart": {"Mo(N(CH3)2)4*": "Mo to 2 Mo and 2 Si; N to 1 Mo (×2); H to 1 Mo (×2)", "Mo(CH3NCH2)(N(CH3)2)3*": "Mo to 2 Mo and 2 Si; C to 1 Mo; H to 1 Mo; N to 1 Mo (×2)", "H*": "H to 1 Mo"}, "along_the_path": {"before": {"eV_against_the_top_on_the_structures_mesh": -0.57, "parting_C25–H27_Å": 1.14, "bonded": "Mo to 2 Mo and 2 Si; N to 1 Mo (×2); H to 1 Mo (×2)"}, "top": {"eV_against_the_top_on_the_structures_mesh": 0.0, "parting_C25–H27_Å": 1.6, "bonded": "Mo to 2 Mo and 2 Si; N to 1 Mo (×2); C to 1 Mo; H to 1 Mo (×2)"}, "after": {"eV_against_the_top_on_the_structures_mesh": -0.34, "parting_C25–H27_Å": 2.29, "bonded": "Mo to 2 Mo and 2 Si; N to 1 Mo (×2); C to 1 Mo; H to 1 Mo and 1 Si; H to 1 Mo"}}, "at_the_top": {"bonds_to_the_slab_Å": {"Mo1–Si(s)": [2.51, 2.54], "Mo1–Mo(s)": [3.08, 3.08], "N6–Mo(s)": [2.22], "N15–Mo(s)": [2.23], "C25–Mo(s)": [2.4], "H27–Mo(s)": [1.77], "H35–Mo(s)": [2.08]}, "own_bonds_Å": {"Mo1–N6": 2.28, "C2–N6": 1.47, "N6–C7": 1.47, "Mo1–N15": 2.29, "C11–N15": 1.47, "N15–C16": 1.48, "Mo1–N24": 2.01, "C20–N24": 1.47, "N24–C25": 1.46, "Mo1–N33": 2.04, "C29–N33": 1.47, "N33–C34": 1.45}, "bader_charge_e": -0.86, "bader_charges_e": {"Mo1": 1.31, "C2": 0.31, "N6": -1.07, "C7": 0.32, "C11": 0.32, "N15": -1.07, "C16": 0.31, "C20": 0.29, "N24": -1.01, "C25": 0.1, "C29": 0.31, "N33": -1.02, "C34": 0.3}, "work_function_eV": {"clean": 4.45, "with_it": 3.44}, "d_band_centre_of_the_bonded_atoms_when_clean_eV": -0.11, "largest_move_of_a_slab_atom_Å": 0.17, "wavenumbers_cm-1": "947i 75 83 88 111 129 148 154 163 177 184 186 215 222 235 255 258 267 270 276 290 302 313 319 320 342 350 359 377 383 384 387 422 437 445 464 503 509 524 545 691 875 891 903 913 978 994 995 1001 1045 1055 1063 1065 1080 1084 1096 1097 1103 1112 1117 1145 1175 1176 1178 1244 1313 1369 1370 1377 1385 1389 1392 1396 1404 1406 1410 1413 1422 1426 1430 1431 1435 1442 1448 1454 1458 1464 1765 2633 2853 2860 2861 2864 2869 2872 2873 2878 2900 2903 2906 2906 2908 2911 2919 2935 2939 3002 3005 3015 3021 3030", "structure_Å": "Mo1 0.00 0.00 2.13; C2 2.40 2.01 2.93; H3 2.92 2.97 2.74; H4 2.30 1.90 4.03; H5 3.04 1.20 2.55; N6 1.08 2.00 2.28; C7 0.33 3.08 2.94; H8 0.23 2.87 4.03; H9 0.86 4.04 2.84; H10 -0.67 3.20 2.51; C11 -0.37 -3.08 2.93; H12 -0.89 -4.05 2.78; H13 0.64 -3.18 2.53; H14 -0.31 -2.91 4.03; N15 -1.11 -1.99 2.28; C16 -2.44 -1.99 2.93; H17 -2.96 -2.94 2.72; H18 -2.34 -1.91 4.03; H19 -3.06 -1.16 2.57; C20 1.69 -0.77 4.11; H21 0.91 -0.04 4.43; H22 2.64 -0.36 4.48; H23 1.49 -1.73 4.62; N24 1.71 -0.91 2.65; C25 2.89 -1.70 2.27; H26 2.71 -2.78 2.39; H27 4.05 -1.13 1.34; H28 3.69 -1.47 3.00; C29 -1.64 0.60 4.43; H30 -1.35 1.50 5.01; H31 -2.65 0.31 4.77; H32 -0.97 -0.23 4.70; N33 -1.64 0.86 2.99; C34 -2.79 1.69 2.71; H35 -2.63 2.29 1.77; H36 -3.74 1.12 2.68; H37 -2.92 2.49 3.47; Si(s) 1.12 -0.64 -0.02; Si(s) -1.22 0.68 0.01; Mo(s) -1.17 -1.94 0.05; Mo(s) 1.07 2.00 0.05; Mo(s) 3.33 -1.91 -0.07; Mo(s) -3.44 2.00 -0.12"}}, "notes": ["Whatever has over nine atoms other than H is in a wider cell than the rest. Each energy is taken against its own cell's clean slab."], "run_times": ["a search for a fragment's poses with the learned potential PET-MAD (145 atoms): 2,411 s on 16 vCPUs (Intel Xeon).", "a search for a step's saddles with the learned potential PET-MAD (145 atoms): 1,571 s on 16 vCPUs (Intel Xeon).", "rev-vdW-DF2 search for a saddle and its ends in our DFT code, with the learned potential PET-MAD choosing the steps (145 atoms): 797 s on 16 vCPUs (AMD EPYC).", "rev-vdW-DF2 relaxation of a slab in our DFT code (108 atoms): 53 s on 16 vCPUs (Intel Xeon).", "rev-vdW-DF2 single point on a slab in our DFT code, with a search for lower electronic states, 3 runs (108 to 145 atoms): 39 to 999 s each on 16 vCPUs (AMD EPYC, Intel Xeon).", "r²SCAN+rVV10 single point on a slab in our DFT code, with a search for lower electronic states, 2 runs (108 to 145 atoms): 323 to 594 s each on 16 vCPUs (AMD EPYC, Intel Xeon).", "optB88-vdW single point on a slab in our DFT code, with a search for lower electronic states, 2 runs (108 to 145 atoms): 70 to 76 s each on 16 vCPUs (AMD EPYC).", "RPBE single point on a slab in our DFT code, with a search for lower electronic states, 2 runs (108 to 145 atoms): 89 to 95 s each on 16 vCPUs (Intel Xeon).", "searches for saddles and their ends with a learned potential, and not DFT (145 atoms): 24 s on one shared H100.", "rev-vdW-DF2 force constants of an adsorbate by finite differences in our DFT code, 7 runs (145 atoms): 531 to 3,982 s each on 16 vCPUs (AMD EPYC, Intel Xeon)."]}